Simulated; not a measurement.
{"formula": "Ba2CuAsO", "space_group": "P2_1/m", "property": "band gap", "method": {"name": "HSE06, without phonons or spin–orbit coupling, but for the values that name the coupling", "program": "dft", "known_error": "In our tests on 80 compounds of Cu or Ag, HSE06 missed the measured gap by 0.35 eV on average, and was usually too narrow."}, "notes": ["The remaining notes are on the crystal's structure and ground state.", "r²SCAN binds monovalent Cu in oxides too weakly against divalent Cu and the metal, by about 0.1 eV for each Cu atom in our test against measurement. So it makes Cu₂O unstable against CuO and Cu, though the real one is stable."], "structure": {"cell": {"a": 6.924, "b": 4.188, "c": 8.777, "beta": 108.09}, "sites": [["Ba", "2e", 0.2025, 0.25, 0.3844], ["Ba", "2e", 0.2222, 0.25, 0.9682], ["Cu", "2e", 0.5271, 0.25, 0.7507], ["As", "2e", 0.6591, 0.25, 0.2978], ["O", "2e", 0.8324, 0.25, 0.8355]], "relaxed_in": "r²SCAN+rVV10", "starting_structure": "a calculated one from the Alexandria database"}, "values": {"band_gap_eV": 1.2, "gap_type": "direct", "valence_top_at": "Γ", "conduction_bottom_at": "Γ", "least_direct_gap_eV": 1.2, "band_gap_with_spin_orbit_eV": 1.21}, "ground_state": {"method": "r²SCAN+rVV10", "program": "dft", "energy_above_hull_meV_per_atom": 62, "band_gap_eV": 0.67, "magnetic_order": "none"}, "notes_on_the_results": {"notes": ["The gap with spin–orbit coupling is HSE06's, plus the 0.01 eV that the coupling adds to the gap in r²SCAN on this structure."]}, "run_times": {"this_property": ["HSE06 single point with band energies (10 atoms, 72 k-points, bands at 5 k-points): 25 s on 16 vCPUs (AMD EPYC).", "r²SCAN single point, 2 runs (10 atoms): 11 s (36 k-points) and 17 s (144 k-points) on 4 vCPUs (AMD EPYC).", "r²SCAN single point with band energies (10 atoms, 96 k-points, bands at 154 k-points): 9 s on 16 vCPUs (AMD EPYC).", "r²SCAN single point with band energies, 2 runs (10 atoms, 96 k-points): 13 s (bands at 21 k-points) and 14 s (bands at 10 k-points) on 4 vCPUs (AMD EPYC).", "r²SCAN+SOC single point with band energies (10 atoms, 60 k-points, with a search for the band edges over many further k-points): 17 s on 16 vCPUs (AMD EPYC).", "Together these used 17 vCPU-minutes.", "Of these, the runs added for a study of the band edges with spin–orbit coupling (methods run: r²SCAN, r²SCAN+SOC) used 11 vCPU-minutes.", "A calculation may also rest on runs that weren't added for it."]}}